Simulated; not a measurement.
{"formula": "V2O3F3", "space_group": "P1", "property": "altermagnetism and spin splitting", "method": {"name": "r²SCAN+U (U = 1 eV on V)", "program": "dft", "known_error": "Its classing of a given order agreed with a second analysis for all 137 antiferromagnets in our tests, so it is as sure as the calculated order and structure."}, "notes": ["The remaining notes are on the crystal's structure and ground state.", "r²SCAN+U can choose the wrong magnetic order, or give one to a crystal that really has none.", "A U can give moments to a compound with one d electron that really has none, as it does the metal SrVO₃, and VO₂, whose ions really pair."], "caution": "The crystal's structure or ground state is in some doubt; see the notes after the results.", "values": {"is_altermagnet": false, "largest_spin_moment_within_a_sphere_μB": 0.76}, "structure": {"cell": {"a": 5.136, "b": 5.149, "c": 12.958, "alpha": 89.13, "beta": 89.32, "gamma": 60.34}, "sites": [["V", "1a", 0, 0, 0], ["V", "1a", 0.0131, 0.9736, 0.5115], ["V", "1a", 0.3123, 0.3375, 0.8409], ["V", "1a", 0.4113, 0.3154, 0.3389], ["V", "1a", 0.6719, 0.6546, 0.6654], ["V", "1a", 0.723, 0.6787, 0.1762], ["O", "1a", 0.0484, 0.5409, 0.7599], ["O", "1a", 0.1428, 0.2282, 0.9272], ["O", "1a", 0.3833, 0.7388, 0.5923], ["O", "1a", 0.4538, 0.5311, 0.2564], ["O", "1a", 0.6006, 0.9645, 0.2567], ["O", "1a", 0.6973, 0.2147, 0.4189], ["O", "1a", 0.7212, 0.0711, 0.9272], ["O", "1a", 0.8149, 0.8816, 0.5907], ["O", "1a", 0.9452, 0.7305, 0.0968], ["F", "1a", 0.0202, 0.3947, 0.2618], ["F", "1a", 0.1168, 0.6284, 0.4223], ["F", "1a", 0.2706, 0.0569, 0.4228], ["F", "1a", 0.2995, 0.6462, 0.9212], ["F", "1a", 0.3893, 0.8583, 0.0908], ["F", "1a", 0.4666, 0.9729, 0.765], ["F", "1a", 0.6256, 0.3854, 0.7598], ["F", "1a", 0.804, 0.3021, 0.0998], ["F", "1a", 0.9623, 0.3122, 0.5896]], "relaxed_in": "r²SCAN+U (U = 1 eV on V)", "starting_structure": "a calculated one from the Materials Project"}, "ground_state": {"method": "r²SCAN+U", "program": "dft", "energy_above_hull_meV_per_atom": 13, "magnetic_order": "antiferromagnetic"}, "notes_on_the_results": {"notes": ["In the calculated order, spins are parallel out to 3.56 Å, and opposed in all of the V2–V5 pairs at 3.66 Å and in half of the V1–V1 pairs at 5.14 Å. That leaves out the V atoms with smaller moments. An element's sites are numbered as they come in the structure. The real crystal's pattern can be another.", "It isn't an altermagnet, since a translation takes one spin's atoms to the other's, which makes the two spins' bands the same at every k-point. None of the orders that were searched is one.", "The remaining notes are on the crystal's structure and ground state.", "Another structure of this formula, one built by analogy in space group P-1, is large and not calculated here, and lies about 7 meV per atom below the crystal by learned potentials' estimate. The estimate rests on a structure that a learned potential relaxed, and DFT didn't."]}}